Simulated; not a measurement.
{"formula": "MgNi2Ga", "space_group": "Fm-3m", "property": "Bader charges", "method": {"name": "r²SCAN, with Bader's analysis of the density", "program": "our DFT code", "known_error": "In our tests on over 100 crystals, our DFT code's and VASP's mean charges of an element differed by 0.01 e in the median, and by about 0.3 e at most, in perchlorates, where our DFT code's match a calculation with all the electrons."}, "notes": ["A Bader charge is not an oxidation state: in a salt it's usually smaller, and in an alloy it also counts how the atoms share the space.", "Our own script averages the atoms' charges, and gives any maximum of the density on a bond between two like atoms of a non-metal or metalloid to those atoms.", "Electrons between the atoms, as in an electride, count as an atom's unless the density has a maximum there."], "values": {"mean_charges_e": {"Mg": 1.59, "Ni": -0.76, "Ga": -0.07}, "mean_basin_volumes_Å3": {"Mg": 4.9, "Ni": 15.3, "Ga": 14.5}}, "structure": {"cell": {"a": 5.85}, "sites": [["Mg", "4a", 0, 0, 0], ["Ni", "8c", 0.25, 0.25, 0.25], ["Ga", "4b", 0.5, 0.5, 0.5]], "relaxed_in": "r²SCAN", "starting_structure": "a calculated one from the Open Quantum Materials Database"}, "ground_state": {"method": "r²SCAN", "program": "our DFT code", "energy_above_hull_meV_per_atom": 42, "magnetic_order": "none"}, "run_times": {"this_property": ["Our DFT code, r²SCAN single point with Bader charges (4 atoms, 16×16×16 k-mesh): 10 s on 4 vCPUs (AMD EPYC)."]}}